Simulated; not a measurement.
{"material": "amorphous Sn₅₁In₄₉ oxide", "family": "amorphous oxide semiconductors", "design": {"base": "In", "second": "Sn", "second_percent": 51, "third": null, "third_percent": 0, "fourth": null, "fourth_percent": 0}, "nominal_atomic_percent": {"In": 17.79, "O": 63.7, "Sn": 18.51}, "method": "One cell of this glass, which learned potentials quenched from the melt and DFT then relaxed. One cell's values scatter about the glass's. Springs kept the hot anions from pairing. So fast a quench leaves more disorder than a real glass has, and the composition may really crystallise or unmix. VASP then calculated the cells in r²SCAN+rVV10 at one k-point, without spin. A cell counts as relaxed if no force is over 0.15 eV/Å. A learned potential proposes how the ions follow a strain or a field, and directions in which it slides are pinned. That can leave one cell's modulus a fifth too high. The moduli are Voigt's averages, an upper bound. Neighbours are counted within 1.32 times the cation's usual distance to its three nearest anions, and their means are over the cations. The mean bond length averages each kind of bond's median. The formation energy is from the elements' crystals and molecules, whose runs had their own cutoff and k-meshes, with no correction. The electrons' responses are plain r²SCAN's. The spectrum is of independent electrons on a finer mesh, with the empty bands raised by HSE06's shift. Tauc's line is fitted where α is 30,000 to 200,000 per cm, and no gap is given where it ends well below the cells' lowest transitions. The index is at 633 nm, from ε∞ in a finite field, with that spectrum's dispersion.", "check_against_measurements": {"summary": "Against measurements on dense films and bulk glasses of oxides and oxynitrides, this method's mean error, and its root-mean-square error in a change, were: density 1% low and 5% (45 cases); Young's modulus 18% low and 21% (29 cases); index 1% high and 3% (34 cases); dielectric constant κ 3% low and 37% (76 cases); Tauc gap 13% low and 23% (31 cases, and 1 with no value). Over amorphous materials of all sorts, they were 1% high and 2% for 50 bond lengths, and 1% high and 13% for 53 coordination numbers. No formation energy or thermal conductivity was compared.", "properties": {"density": {"bar": "met", "least_change_taken_as_resolved": "12%"}, "Young's modulus": {"bar": "missed, with an error in a change of 21% (23% among films), against a bar of 11% and 64% for predicting no change", "least_change_taken_as_resolved": "26%"}, "refractive index": {"bar": "missed, with an error in a change of 4.1% among films, against a bar of 3.5% and 19% for predicting no change", "least_change_taken_as_resolved": "7%"}, "dielectric constant κ": {"bar": "missed, with an error in a change of 37% (45% among films), against a bar of 15% and 90% for predicting no change", "least_change_taken_as_resolved": "57%"}, "mean bond length": {"bar": "missed, with an error in a change of 2.7% among films, against a bar of 2% and 22% for predicting no change", "least_change_taken_as_resolved": "4%"}, "mean coordination number": {"bar": "missed, with an error in a change of 13% (15% among films), against a bar of 10% and 69% for predicting no change", "least_change_taken_as_resolved": "17%"}}}, "atoms_in_the_cell": {"In": 18, "O": 63, "Sn": 18}, "density_g_per_cm3": 6.765, "youngs_modulus_gpa": 119.443, "mean_coordination": 5.861, "mean_bond_length_angstrom": 2.109, "formation_energy_ev_per_atom": -1.774, "bulk_modulus_gpa": 125.881, "shear_modulus_gpa": 44.507, "failures": [], "structure_from_the_learned_potential": {"cubic_cell_side_angstrom": 10.871, "positions_angstrom": {"In": [[3.283, 7.098, 3.651], [4.785, 1.272, 7.73], [10.62, 2.396, 4.18], [9.078, 10.098, 5.157], [7.036, 9.493, 2.482], [6.528, 4.214, 7.998], [1.483, 8.096, 6.408], [4.416, 0.978, 3.872], [7.84, 5.316, 1.844], [1.634, 9.705, 2.739], [7.09, 3.644, 5.114], [7.126, 7.052, 5.15], [9.148, 1.838, 7.896], [1.312, 5.709, 8.705], [5.003, 4.089, 2.694], [0.419, 4.855, 1.348], [4.325, 6.072, 6.546], [9.128, 7.744, 8.2]], "O": [[10.834, 6.696, 7.277], [2.584, 4.13, 9.252], [8.004, 3.252, 9.293], [1.55, 10.047, 7.341], [6.053, 0.872, 1.327], [5.512, 10.229, 7.145], [6.924, 5.65, 10.633], [10.588, 8.652, 5.463], [7.989, 0.687, 9.253], [1.063, 3.668, 2.954], [3.711, 5.141, 4.255], [5.392, 3.137, 9.618], [5.462, 0.491, 9.627], [0.54, 0.83, 2.258], [9.351, 4.382, 0.76], [0.012, 4.074, 5.479], [6.631, 5.257, 3.492], [3.553, 0.392, 5.714], [5.086, 7.541, 4.834], [6.286, 5.356, 6.131], [7.203, 8.484, 9.25], [8.715, 3.072, 3.658], [8.242, 8.381, 3.945], [5.509, 10.097, 4.024], [2.802, 1.525, 8.045], [3.193, 0.142, 2.174], [8.242, 0.412, 6.644], [2.969, 9.67, 10.277], [8.638, 1.729, 0.84], [7.627, 7.555, 1.431], [4.358, 6.864, 10.616], [3.738, 4.569, 1.162], [2.744, 8.045, 1.956], [7.868, 8.571, 6.654], [2.596, 8.956, 4.526], [9.598, 6.921, 10.182], [4.982, 5.537, 8.459], [8.503, 3.44, 6.646], [1.245, 6.438, 4.311], [3.118, 1.644, 0.02], [1.441, 6.065, 0.058], [6.015, 2.387, 3.86], [10.475, 4.449, 8.698], [8.828, 9.798, 0.848], [0.507, 0.615, 10.108], [8.237, 5.785, 8.032], [1.761, 7.768, 8.947], [3.569, 2.602, 2.993], [8.228, 0.178, 3.348], [8.995, 6.03, 5.136], [1.961, 2.453, 5.12], [9.917, 6.346, 2.274], [3.529, 8.008, 6.853], [6.712, 3.395, 1.378], [5.844, 2.695, 6.74], [2.36, 5.383, 6.701], [0.342, 1.988, 7.847], [0.876, 2.982, 0.378], [9.92, 9.556, 8.614], [0.613, 8.958, 0.296], [10.816, 0.63, 5.219], [10.66, 8.786, 2.744], [5.509, 9.166, 0.954]], "Sn": [[4.342, 10.816, 0.371], [9.755, 8.03, 0.989], [6.822, 1.937, 10.491], [4.298, 4.753, 10.175], [0.942, 9.678, 9.224], [4.419, 9.364, 5.628], [1.596, 0.997, 6.453], [1.652, 2.329, 9.477], [9.743, 5.022, 6.763], [2.539, 7.76, 0.014], [10.206, 7.286, 4.073], [2.149, 2.138, 1.738], [7.514, 1.878, 2.557], [10.09, 0.423, 0.744], [1.885, 4.48, 4.923], [8.852, 5.032, 9.85], [6.263, 7.599, 10.735], [7.305, 10.075, 8.009]]}}, "structure_relaxed_by_dft": {"cubic_cell_side_angstrom": 10.856, "positions_angstrom": {"In": [[3.268, 7.078, 3.626], [4.787, 1.269, 7.722], [10.579, 2.39, 4.157], [9.101, 10.078, 5.138], [7.022, 9.492, 2.484], [6.518, 4.223, 7.998], [1.512, 8.074, 6.445], [4.407, 0.988, 3.873], [7.834, 5.297, 1.85], [1.624, 9.707, 2.793], [7.076, 3.648, 5.111], [7.12, 7.041, 5.123], [9.141, 1.835, 7.9], [1.304, 5.7, 8.694], [4.989, 4.089, 2.691], [0.432, 4.859, 1.362], [4.328, 6.073, 6.532], [9.109, 7.715, 8.189]], "O": [[10.801, 6.676, 7.27], [2.584, 4.128, 9.225], [7.992, 3.235, 9.289], [1.518, 10.04, 7.327], [6.04, 0.863, 1.343], [5.537, 10.222, 7.124], [6.902, 5.632, 10.605], [10.61, 8.626, 5.456], [7.972, 0.674, 9.25], [1.058, 3.647, 2.961], [3.717, 5.13, 4.254], [5.381, 3.142, 9.616], [5.442, 0.498, 9.628], [0.521, 0.834, 2.252], [9.348, 4.364, 0.769], [0.026, 4.037, 5.482], [6.614, 5.265, 3.492], [3.549, 0.371, 5.703], [5.082, 7.532, 4.801], [6.284, 5.363, 6.128], [7.169, 8.452, 9.213], [8.69, 3.095, 3.642], [8.244, 8.373, 3.931], [5.507, 10.088, 4.005], [2.805, 1.502, 8.056], [3.177, 0.138, 2.187], [8.272, 0.411, 6.621], [2.947, 9.67, 10.26], [8.622, 1.727, 0.84], [7.599, 7.531, 1.435], [4.341, 6.869, 10.609], [3.714, 4.583, 1.167], [2.719, 8.057, 1.953], [7.874, 8.547, 6.629], [2.594, 8.912, 4.549], [9.577, 6.904, 10.171], [4.958, 5.54, 8.443], [8.495, 3.414, 6.626], [1.239, 6.374, 4.216], [3.102, 1.64, 0.025], [1.43, 6.074, 0.052], [6.009, 2.383, 3.866], [10.467, 4.416, 8.692], [8.783, 9.771, 0.856], [0.477, 0.635, 10.084], [8.223, 5.755, 8.025], [1.736, 7.773, 8.914], [3.57, 2.6, 2.966], [8.242, 0.191, 3.345], [8.989, 6.004, 5.123], [2.059, 2.476, 5.159], [9.898, 6.332, 2.268], [3.574, 8.018, 6.881], [6.691, 3.395, 1.377], [5.819, 2.711, 6.731], [2.332, 5.455, 6.67], [0.349, 1.98, 7.822], [0.881, 3.002, 0.373], [9.871, 9.548, 8.617], [0.576, 8.96, 0.283], [0.002, 0.621, 5.168], [10.647, 8.771, 2.741], [5.496, 9.152, 0.949]], "Sn": [[4.325, 10.801, 0.379], [9.728, 8.009, 0.995], [6.806, 1.929, 10.48], [4.29, 4.755, 10.164], [0.921, 9.684, 9.206], [4.437, 9.347, 5.618], [1.615, 1.007, 6.441], [1.648, 2.334, 9.461], [9.732, 4.996, 6.751], [2.524, 7.766, 0.008], [10.208, 7.26, 4.07], [2.133, 2.133, 1.735], [7.498, 1.878, 2.555], [10.062, 0.403, 0.743], [1.89, 4.469, 4.912], [8.845, 5.007, 9.844], [6.251, 7.586, 10.718], [7.33, 10.056, 7.983]]}}, "run_times": ["melt and quench on the learned potential PET-MAD-S 1.6 (with VASP's single points, to correct its pressure), 6 runs (99 to 102 atoms): 2,643 to 7,240 s each on 16 vCPUs (AMD EPYC, Intel Xeon).", "r²SCAN+rVV10 relaxation in VASP, 6 runs (99 to 102 atoms): 523 to 2,543 s each on 16 vCPUs (AMD EPYC, Intel Xeon).", "r²SCAN response to a field in VASP, 4 runs (99 to 102 atoms): 2,006 to 3,496 s each on 16 vCPUs (AMD EPYC).", "r²SCAN+rVV10 force constants in VASP, 4 runs (99 to 102 atoms): 1,169 to 1,590 s each on 16 vCPUs (AMD EPYC, Intel Xeon).", "r²SCAN+rVV10 elastic constants in VASP, 6 runs (99 to 102 atoms): 1,419 to 2,255 s each on 16 vCPUs (AMD EPYC, Intel Xeon).", "HSE06 levels in VASP, 4 runs (99 to 102 atoms): 266 to 421 s each on 16 vCPUs (AMD EPYC, Intel Xeon).", "r²SCAN optical spectrum in VASP, 4 runs (99 to 102 atoms): 1,527 to 2,170 s each on 16 vCPUs (AMD EPYC, Intel Xeon)."]}